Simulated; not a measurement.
{"series": "Bi adatoms at a close-packed step of metals' bcc (110) faces", "what_changes": "the substrate's metal", "about": "These values are gathered from the members' own records, and the series may have further members that aren't given here. A pair of members is compared in the methods that have both. The methods disagree on it if two put it in opposite orders, each by more than any stated margin, and it's otherwise too close to tell if one is within that margin. Signs are counted likewise. A percentage is null where the mean size is within the margin. Agreement between methods doesn't show that they're right.", "quantities": [{"quantity": "barrier for hopping along the step's foot, in eV", "methods_and_checks": ["Plane-wave PAW in the DFT code. Sites and paths were searched on a learned potential that was corrected to each member's first method, and were converged in every semilocal one, while any hybrid's values are single points. The steps lie only four to six rows apart, and wider terraces weren't tried. That, the slab's thinness and its k-mesh can each move a small value by a large part of itself. A barrier for hopping is the highest saddle on the lowest route that was found from the adatom's lowest site to a copy of it, less that site's energy. Against 5 measured barriers along steps, r²SCAN+rVV10's median error is 35% (0.27 eV), and against 10 measured Ehrlich–Schwoebel barriers it is 0.15 eV (120% of their mean size), with 0.68 eV the worst. PBEsol's are 39% and 136%, and RPBE's 30% and 98%. Always guessing the median measured value would err by 18% and 0.05 eV (44%), so both miss our marks. It was noticed afterwards that one measured descent probably counts from a trap at the step's brink. Counted so, r²SCAN+rVV10's median error falls to 0.10 eV (85%), which still misses. Real steps have kinks, at which descent can be easier."], "members": [{"member": "V(110)", "note": "Its own record lists a doubt, and the adatom is only metastable on the surface.", "PBEsol": 0.356, "r²SCAN+rVV10": 0.382, "RPBE": 0.295}, {"member": "Fe(110)", "note": "Its own record lists a doubt.", "RPBE": 0.201, "r²SCAN+rVV10": 0.248}, {"member": "Nb(110)", "note": "Its own record lists a doubt.", "PBEsol": 0.472, "r²SCAN+rVV10": 0.493, "RPBE": 0.428}, {"member": "Mo(110)", "note": "Its own record lists a doubt.", "r²SCAN+rVV10": 0.441, "PBEsol": 0.409, "RPBE": 0.369}, {"member": "Ta(110)", "note": "Its own record lists a doubt.", "PBEsol": 0.5, "r²SCAN+rVV10": 0.532, "RPBE": 0.458}, {"member": "W(110)", "note": "Its own record lists a doubt.", "r²SCAN+rVV10": 0.461, "PBEsol": 0.428, "RPBE": 0.39}], "agreement": {"margin": 0.02, "RPBE against r²SCAN+rVV10": {"on_each_member's_sign": {"agree": 6, "disagree": 0}, "on_each_pair's_order": {"agree": 14, "disagree": 0, "too_close_to_tell": 1}, "mean_difference": -0.0693, "mean_absolute_difference_as_percent_of_the_mean_size": 16.3, "mean_absolute_difference_in_changes_between_members_as_percent_of_their_mean_size": 12.9}, "PBEsol against r²SCAN+rVV10": {"on_each_member's_sign": {"agree": 5, "disagree": 0}, "on_each_pair's_order": {"agree": 9, "disagree": 0, "too_close_to_tell": 1}, "mean_difference": -0.0288, "mean_absolute_difference_as_percent_of_the_mean_size": 6.2, "mean_absolute_difference_in_changes_between_members_as_percent_of_their_mean_size": 8.5}}}, {"quantity": "Ehrlich–Schwoebel barrier, by a hop, in eV", "methods_and_checks": ["Plane-wave PAW in the DFT code. Sites and paths were searched on a learned potential that was corrected to each member's first method, and were converged in every semilocal one, while any hybrid's values are single points. The steps lie only four to six rows apart, and wider terraces weren't tried. That, the slab's thinness and its k-mesh can each move a small value by a large part of itself. An Ehrlich–Schwoebel barrier is the descent's saddle less that of the terrace's hop. Against 5 measured barriers along steps, r²SCAN+rVV10's median error is 35% (0.27 eV), and against 10 measured Ehrlich–Schwoebel barriers it is 0.15 eV (120% of their mean size), with 0.68 eV the worst. PBEsol's are 39% and 136%, and RPBE's 30% and 98%. Always guessing the median measured value would err by 18% and 0.05 eV (44%), so both miss our marks. It was noticed afterwards that one measured descent probably counts from a trap at the step's brink. Counted so, r²SCAN+rVV10's median error falls to 0.10 eV (85%), which still misses. Real steps have kinks, at which descent can be easier."], "members": [{"member": "V(110)", "note": "Its own record lists a doubt, and the adatom is only metastable on the surface.", "PBEsol": 0.938, "r²SCAN+rVV10": 0.997, "RPBE": 0.853}, {"member": "Fe(110)", "note": "Its own record lists a doubt.", "RPBE": 0.606}, {"member": "Nb(110)", "note": "Its own record lists a doubt.", "PBEsol": 0.736, "r²SCAN+rVV10": 0.769, "RPBE": 0.647}, {"member": "Mo(110)", "note": "Its own record lists a doubt.", "r²SCAN+rVV10": 0.556, "PBEsol": 0.568, "RPBE": 0.461}, {"member": "Ta(110)", "note": "Its own record lists a doubt.", "PBEsol": 0.651, "r²SCAN+rVV10": 0.633, "RPBE": 0.516}, {"member": "W(110)", "note": "Its own record lists a doubt.", "r²SCAN+rVV10": 0.426, "PBEsol": 0.447, "RPBE": 0.342}], "agreement": {"margin": 0.02, "all methods": {"on_each_member's_sign": {"agree": 5, "disagree": 0}, "on_each_pair's_order": {"agree": 10, "disagree": 0}}, "PBEsol against RPBE": {"on_each_member's_sign": {"agree": 5, "disagree": 0}, "on_each_pair's_order": {"agree": 10, "disagree": 0}, "mean_difference": 0.104, "mean_absolute_difference_as_percent_of_the_mean_size": 18.5, "mean_absolute_difference_in_changes_between_members_as_percent_of_their_mean_size": 9.8}, "r²SCAN+rVV10 against RPBE": {"on_each_member's_sign": {"agree": 5, "disagree": 0}, "on_each_pair's_order": {"agree": 10, "disagree": 0}, "mean_difference": 0.112, "mean_absolute_difference_as_percent_of_the_mean_size": 19.9, "mean_absolute_difference_in_changes_between_members_as_percent_of_their_mean_size": 12.2}}}, {"quantity": "Ehrlich–Schwoebel barrier, by exchange, in eV", "methods_and_checks": ["Plane-wave PAW in the DFT code. Sites and paths were searched on a learned potential that was corrected to each member's first method, and were converged in every semilocal one, while any hybrid's values are single points. The steps lie only four to six rows apart, and wider terraces weren't tried. That, the slab's thinness and its k-mesh can each move a small value by a large part of itself. An Ehrlich–Schwoebel barrier is the descent's saddle less that of the terrace's hop. Against 5 measured barriers along steps, r²SCAN+rVV10's median error is 35% (0.27 eV), and against 10 measured Ehrlich–Schwoebel barriers it is 0.15 eV (120% of their mean size), with 0.68 eV the worst. PBEsol's are 39% and 136%, and RPBE's 30% and 98%. Always guessing the median measured value would err by 18% and 0.05 eV (44%), so both miss our marks. It was noticed afterwards that one measured descent probably counts from a trap at the step's brink. Counted so, r²SCAN+rVV10's median error falls to 0.10 eV (85%), which still misses. Real steps have kinks, at which descent can be easier."], "members": [{"member": "V(110)", "note": "Its own record lists a doubt, and the adatom is only metastable on the surface.", "PBEsol": 0.324, "r²SCAN+rVV10": 0.181, "RPBE": 0.309}, {"member": "Nb(110)", "note": "Its own record lists a doubt.", "PBEsol": 0.585, "r²SCAN+rVV10": 0.492, "RPBE": 0.614}, {"member": "Mo(110)", "note": "Its own record lists a doubt.", "r²SCAN+rVV10": 0.794, "PBEsol": 0.774, "RPBE": 0.749}, {"member": "Ta(110)", "note": "Its own record lists a doubt.", "PBEsol": 0.734, "r²SCAN+rVV10": 0.67, "RPBE": 0.692}], "agreement": {"margin": 0.02, "all methods": {"on_each_member's_sign": {"agree": 4, "disagree": 0}, "on_each_pair's_order": {"agree": 6, "disagree": 0}}, "r²SCAN+rVV10 against PBEsol": {"on_each_member's_sign": {"agree": 4, "disagree": 0}, "on_each_pair's_order": {"agree": 6, "disagree": 0}, "mean_difference": -0.07, "mean_absolute_difference_as_percent_of_the_mean_size": 13.2, "mean_absolute_difference_in_changes_between_members_as_percent_of_their_mean_size": 34.6}, "RPBE against PBEsol": {"on_each_member's_sign": {"agree": 4, "disagree": 0}, "on_each_pair's_order": {"agree": 6, "disagree": 0}, "mean_difference": -0.0133, "mean_absolute_difference_as_percent_of_the_mean_size": 4.6, "mean_absolute_difference_in_changes_between_members_as_percent_of_their_mean_size": 14.9}}}, {"quantity": "energy at the step's foot, from the terrace, in eV", "methods_and_checks": ["Plane-wave PAW in the DFT code. Sites and paths were searched on a learned potential that was corrected to each member's first method, and were converged in every semilocal one, while any hybrid's values are single points. The steps lie only four to six rows apart, and wider terraces weren't tried. That, the slab's thinness and its k-mesh can each move a small value by a large part of itself. It is negative where the step's foot binds the adatom more strongly than the terrace does. It wasn't checked against measurements."], "members": [{"member": "V(110)", "note": "Its own record lists a doubt, and the adatom is only metastable on the surface.", "PBEsol": -0.758, "r²SCAN+rVV10": -0.471, "RPBE": -0.524}, {"member": "Fe(110)", "note": "Its own record lists a doubt.", "RPBE": -0.403, "r²SCAN+rVV10": -0.432}, {"member": "Nb(110)", "note": "Its own record lists a doubt.", "PBEsol": -0.864, "r²SCAN+rVV10": -0.868, "RPBE": -0.701}, {"member": "Mo(110)", "note": "Its own record lists a doubt.", "r²SCAN+rVV10": -0.474, "PBEsol": -0.492, "RPBE": -0.346}, {"member": "Ta(110)", "note": "Its own record lists a doubt.", "PBEsol": -0.714, "r²SCAN+rVV10": -0.76, "RPBE": -0.554}, {"member": "W(110)", "note": "Its own record lists a doubt.", "r²SCAN+rVV10": -0.363, "PBEsol": -0.383, "RPBE": -0.233}], "agreement": {"margin": 0.02, "RPBE against r²SCAN+rVV10": {"on_each_member's_sign": {"agree": 6, "disagree": 0}, "on_each_pair's_order": {"agree": 13, "disagree": 1, "too_close_to_tell": 1}, "mean_difference": 0.101, "mean_absolute_difference_as_percent_of_the_mean_size": 21.2, "mean_absolute_difference_in_changes_between_members_as_percent_of_their_mean_size": 48.7}, "PBEsol against r²SCAN+rVV10": {"on_each_member's_sign": {"agree": 5, "disagree": 0}, "on_each_pair's_order": {"agree": 8, "disagree": 1, "too_close_to_tell": 1}, "mean_difference": -0.055, "mean_absolute_difference_as_percent_of_the_mean_size": 12.8, "mean_absolute_difference_in_changes_between_members_as_percent_of_their_mean_size": 53.1}}}, {"quantity": "adsorption energy at the step's foot, in eV", "methods_and_checks": ["Plane-wave PAW in the DFT code. Sites and paths were searched on a learned potential that was corrected to each member's first method, and were converged in every semilocal one, while any hybrid's values are single points. The steps lie only four to six rows apart, and wider terraces weren't tried. That, the slab's thinness and its k-mesh can each move a small value by a large part of itself. An adsorption energy is from the clean slab and the free atom, and is negative where the atom binds. Against 26 measured adsorption energies of metal atoms, nearly all on metals, r²SCAN+rVV10's median error is 26% (0.53 eV; always guessing the measured median gives 15%), and it binds too strongly in 21. That misses our mark of 10%."], "members": [{"member": "V(110)", "note": "Its own record lists a doubt, and the adatom is only metastable on the surface.", "PBEsol": -5.128, "r²SCAN+rVV10": -4.63, "RPBE": -4.103}, {"member": "Fe(110)", "note": "Its own record lists a doubt.", "RPBE": -3.773, "r²SCAN+rVV10": -4.387}, {"member": "Nb(110)", "note": "Its own record lists a doubt.", "PBEsol": -5.132, "r²SCAN+rVV10": -4.938, "RPBE": -4.163}, {"member": "Mo(110)", "note": "Its own record lists a doubt.", "r²SCAN+rVV10": -4.913, "PBEsol": -5.16, "RPBE": -4.125}, {"member": "Ta(110)", "note": "Its own record lists a doubt.", "PBEsol": -5.13, "r²SCAN+rVV10": -4.998, "RPBE": -4.174}, {"member": "W(110)", "note": "Its own record lists a doubt.", "r²SCAN+rVV10": -4.872, "PBEsol": -5.124, "RPBE": -4.083}], "agreement": {"margin": 0.02, "all methods": {"on_each_member's_sign": {"agree": 6, "disagree": 0}, "on_each_pair's_order": {"agree": 7, "disagree": 2, "too_close_to_tell": 6}}, "RPBE against r²SCAN+rVV10": {"on_each_member's_sign": {"agree": 6, "disagree": 0}, "on_each_pair's_order": {"agree": 13, "disagree": 0, "too_close_to_tell": 2}, "mean_difference": 0.719, "mean_absolute_difference_as_percent_of_the_mean_size": 15.0, "mean_absolute_difference_in_changes_between_members_as_percent_of_their_mean_size": 50.3}, "PBEsol against r²SCAN+rVV10": {"on_each_member's_sign": {"agree": 5, "disagree": 0}, "on_each_pair's_order": {"agree": 2, "disagree": 2, "too_close_to_tell": 6}, "mean_difference": -0.265, "mean_absolute_difference_as_percent_of_the_mean_size": 5.4, "mean_absolute_difference_in_changes_between_members_as_percent_of_their_mean_size": 98.5}}}]}